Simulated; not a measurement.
{"formula": "AgBiSe2", "space_group": "R-3m", "property": "band gap under pressure", "method": {"name": "r²SCAN, from cells of slightly less and more volume with the shape and atoms relaxed, at 0 K", "program": "dft", "known_error": "In our tests of r²SCAN on nine mostly stiff crystals without moments, the gap's dE/d ln V was on average 1.0 eV from the measured one and its dE/dP 7 meV per GPa, though a soft crystal's error per GPa can be many times that."}, "notes": ["The remaining notes are on the crystal's structure and ground state.", "A measured crystal that otherwise matches it is reported with a distortion to a lower symmetry, which the calculated one lacks.", "r²SCAN puts Cu's and Ag's filled d levels too high, so such a compound's gap is typically 0.6 to 1.1 eV too narrow, and can close.", "With spin–orbit coupling a gap in r²SCAN is usually too narrow, so it needn't be nearer the real one than the gap without."], "caution": "Some of these results are doubtful; see the notes after them.", "values": {"gap_slope_with_pressure_meV_per_GPa": -13.8, "gap_slope_with_log_volume_eV": 0.84, "least_direct_gap_slope_with_log_volume_eV": 0.43, "hydrostatic_bulk_modulus_GPa": 61.0}, "structure": {"cell": {"a": 4.172, "c": 19.783}, "sites": [["Ag", "3a", 0, 0, 0], ["Bi", "3b", 0, 0, 0.5], ["Se", "6c", 0, 0, 0.2538]], "relaxed_in": "r²SCAN", "starting_structure": "a calculated one from the Materials Project"}, "ground_state": {"method": "r²SCAN", "program": "dft", "energy_above_hull_meV_per_atom": 0, "band_gap_eV": 0.49, "band_gap_with_spin_orbit_eV": 0.22, "magnetic_order": "none"}, "notes_on_the_results": {"notes": ["With 2% less and more volume (steps of 0.02 in ln V), and the shape and atoms relaxed, the pressure changes by +1.28 and −1.16 GPa, which is a bulk modulus of 61.0 GPa. Each 1% of volume changes a by 0.27% and c by 0.46%.", "The r²SCAN gap changes by −17 meV when squeezed and by +16 meV when stretched, so dE/d ln V is 0.84 eV and dE/dP is −13.8 meV per GPa.", "The least direct gap changes by −9 meV when squeezed and by +8 meV when stretched, so its dE/d ln V is 0.43 eV and its dE/dP is −7.0 meV per GPa.", "A slope of under 1 eV in the volume is within the method's error, so even its sign is unsure.", "Spin–orbit coupling more than halves the gap in r²SCAN, so these values, which leave it out, may be far off.", "The remaining notes are on the crystal's structure and ground state.", "Learned potentials relaxed some other structures of this formula and put them higher, and DFT didn't calculate them, so one may still be lower."]}, "run_times": {"this_property": ["r²SCAN relaxation in a fixed cell, 5 runs (4 atoms, 392 k-points): from 7 s (1 step) to 13 s (3 steps) on 4 vCPUs (AMD EPYC), summing to 50 s.", "r²SCAN single point with band energies, 3 runs (4 atoms, 256 k-points, bands at 42 k-points): 7 to 8 s each on 4 vCPUs (AMD EPYC), summing to 23 s.", "Together these used 4.9 vCPU-minutes."]}}